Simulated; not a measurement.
{"formula": "Sr4Pd2Al3", "space_group": "C2/m", "property": "electric field gradients and quadrupole couplings", "method": {"name": "r²SCAN", "program": "our DFT code", "known_error": "In our tests on 74 crystals, 83 quadrupole couplings of various elements lay typically 10% from the measured ones, and within 25% four times in five, though small ones can be far off."}, "notes": ["The gradients are for atoms at rest. Vzz is the tensor's principal value of largest size. A coupling is the size of eQVzz/h, for the isotope's tabulated quadrupole moment Q (Stone, IAEA, INDC(NDS)-0833, 2021). A site's number counts its element's sites in the structure's order.", "The gradient at Pd is what is left of large parts that cancel. In our repeats of gradients over 0.3 × 10²¹ V/m² that passed our other checks, our DFT code's and VASP's sizes differed by over a quarter at 3 of 36 sites of Pd and 12 of 55 of Pt."], "caution": "Some of these results are doubtful; see the notes after them.", "values": {"sites": {"Sr1": {"Vzz_1e21_V_per_m2": 4.67, "asymmetry": 0.86, "isotope": "87Sr", "quadrupole_coupling_size_MHz": 34.4, "highest_NQR_line_MHz": 5.38}, "Sr2": {"Vzz_1e21_V_per_m2": -4.29, "asymmetry": 0.72, "isotope": "87Sr", "quadrupole_coupling_size_MHz": 31.6, "highest_NQR_line_MHz": 5.04}, "Pd": {"Vzz_1e21_V_per_m2": 5.65, "asymmetry": 0.64, "isotope": "105Pd", "quadrupole_coupling_size_MHz": 90.1, "highest_NQR_line_MHz": 25.3}, "Al1": {"Vzz_1e21_V_per_m2": 2.62, "asymmetry": 0.38, "Vzz_axis": "at 85° to its shortest bond (to Pd)", "isotope": "27Al", "quadrupole_coupling_size_MHz": 9.29, "highest_NQR_line_MHz": 2.71}, "Al2": {"Vzz_1e21_V_per_m2": 1.32, "asymmetry": 0.38, "Vzz_axis": "at 81° to its shortest bond (to Pd)", "isotope": "27Al", "quadrupole_coupling_size_MHz": 4.67, "highest_NQR_line_MHz": 1.36}}}, "structure": {"cell": {"a": 16.984, "b": 4.138, "c": 7.692, "beta": 108.78}, "sites": [["Sr", "4i", 0.2317, 0, 0.1907], ["Sr", "4i", 0.4214, 0, 0.612], ["Pd", "4i", 0.4159, 0, 0.0496], ["Al", "2a", 0, 0, 0], ["Al", "4i", 0.0946, 0, 0.7637]], "relaxed_in": "r²SCAN", "starting_structure": "a calculated one from the Alexandria database"}, "ground_state": {"method": "r²SCAN", "program": "our DFT code", "energy_above_hull_meV_per_atom": 62, "magnetic_order": "none"}, "notes_on_the_results": {"notes": ["By Löwdin's projections, Al1's p orbital along the axis of Vzz holds 0.74 electrons, and the two across it 0.78 each on average; Al2's p orbital along the axis of Vzz holds 0.76 electrons, and the two across it 0.77 each on average. These counts move charge from anions to cations, so they compare only between sites with like neighbours, and to about 0.03 electron. In our tests an imbalance of under 0.2 electron followed the gradient poorly.", "At Sr1, Sr2 and Pd, a coarser mesh of k-points may change the gradient by up to a quarter, or by 0.04 × 10²¹ V/m² where it is small.", "Where the asymmetry is near 1, Vzz's sign and axis say little."]}, "run_times": {"this_property": ["Our DFT code, r²SCAN single point with electric field gradients, 2 runs (9 atoms): 10 s (800 k-points) and 15 s (1,760 k-points) on 16 vCPUs (AMD EPYC).", "Our DFT code, r²SCAN single point (9 atoms, 405 k-points): 7 s on 16 vCPUs (AMD EPYC).", "Together these used 8.5 vCPU-minutes."]}}